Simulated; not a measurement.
{"formula": "Cu2Fe3Sn(PO4)6", "space_group": "P1", "property": "orbital make-up of the electronic states", "method": {"name": "r²SCAN+U (U = 3 eV on Cu and 2.5 eV on Fe), with Löwdin's projections of the states", "program": "our DFT code", "known_error": "In our tests on eleven compounds of Cr to Ni, VASP's U, which acts on other orbitals than our DFT code's, gave the d states 1 to 9 points more of the valence edge, in one made the lowest empty state another band's, and moved the d states' centre up by up to 0.4 eV and the anion's p down by up to 0.6 in the five where those were compared, while another choice of orbitals often changes a share by 10 to 60% of itself."}, "notes": ["Our DFT code projects the states on free atoms' orbitals, made orthogonal by Löwdin's method, and our own script averages over energy, so counts and shares are approximate.", "A shell's centre is the mean energy of the middle 80% of its filled states, over all its element's atoms, and its marks are the means around their 10% and 90% points. Its count includes its share of the bonds, so a formally empty shell has one too.", "What a shell has below the lowest energy that is counted, as in the 2s bands of N, O and F, is left out, so its count can be short.", "Energies are from the valence-band top, and states are counted down to −12 eV, or −17 for Sn 5s. A shell may have gaps between its marks, so its centre is a mean and needn't be a level. Weight in a distant band can pull a mark far out, and the centre too.", "The U lowers the filled states of the shell that it acts on and raises the empty ones, so these figures depend on its size.", "The shares of the highest filled and the lowest empty state are means over any states that are degenerate with them. Those within 0.3 eV can differ, since a flatter band nearby can outweigh that state.", "The rest of the states lies in shells that aren't named, such as most elements' outer s, or in no orbital, as between the atoms. Most metals' empty p shells aren't projected on, so their neighbours' counts and shares take in part of that weight.", "These states are calculated without spin–orbit coupling, which would split Sn 5p.", "The remaining notes are on the crystal's structure and ground state.", "In our tests on ten oxides and oxychlorides of divalent Cu, the gap in r²SCAN with a U missed measured ones by 0.4 eV on average, and was from 1.0 too narrow to 0.4 too wide.", "r²SCAN+U can choose the wrong magnetic order, or give one to a crystal that really has none.", "Where Cu is beyond divalent, the gap and the moments can be false: r²SCAN with a U gave both to LaCuO₃, whose films are paramagnetic metals (Wang et al., arXiv:2504.07369, 2025).", "With a U, an order of the d orbitals can distort a crystal far more than it really does."], "caution": "The crystal's structure or ground state is in some doubt; see the notes after the results.", "structure": {"cell": {"a": 8.238, "b": 8.523, "c": 8.542, "alpha": 92.78, "beta": 118.43, "gamma": 118.05}, "sites": [["Cu", "1a", 0, 0, 0], ["Cu", "1a", 0.0218, 0.5159, 0.5075], ["Fe", "1a", 0.2805, 0.1403, 0.8517], ["Fe", "1a", 0.2982, 0.6577, 0.3624], ["Fe", "1a", 0.7188, 0.8591, 0.1483], ["Sn", "1a", 0.7092, 0.345, 0.6313], ["P", "1a", 0.1985, 0.2581, 0.4635], ["P", "1a", 0.2101, 0.4538, 0.9524], ["P", "1a", 0.4642, 0.0221, 0.2372], ["P", "1a", 0.5321, 0.972, 0.761], ["P", "1a", 0.8015, 0.7471, 0.535], ["P", "1a", 0.8042, 0.5541, 0.0541], ["O", "1a", 0.0091, 0.1055, 0.2664], ["O", "1a", 0.0435, 0.4525, 0.7583], ["O", "1a", 0.1526, 0.2522, 0.9338], ["O", "1a", 0.1878, 0.1988, 0.6241], ["O", "1a", 0.1895, 0.4365, 0.4681], ["O", "1a", 0.2086, 0.5308, 0.1132], ["O", "1a", 0.2964, 0.0587, 0.0867], ["O", "1a", 0.3275, 0.7842, 0.5982], ["O", "1a", 0.3487, 0.8902, 0.3156], ["O", "1a", 0.4134, 0.3067, 0.4831], ["O", "1a", 0.4393, 0.5857, 0.9801], ["O", "1a", 0.4587, 0.0612, 0.8485], ["O", "1a", 0.5412, 0.9394, 0.1489], ["O", "1a", 0.5753, 0.4175, 0.0277], ["O", "1a", 0.5794, 0.686, 0.5013], ["O", "1a", 0.662, 0.1108, 0.6932], ["O", "1a", 0.6726, 0.2165, 0.3964], ["O", "1a", 0.7001, 0.9353, 0.9112], ["O", "1a", 0.7965, 0.4845, 0.8823], ["O", "1a", 0.8265, 0.808, 0.3807], ["O", "1a", 0.8275, 0.5736, 0.5385], ["O", "1a", 0.8607, 0.7555, 0.0762], ["O", "1a", 0.9656, 0.5445, 0.2369], ["O", "1a", 0.9849, 0.8995, 0.7333]], "relaxed_in": "r²SCAN+U (U = 3 eV on Cu and 2.5 eV on Fe)", "starting_structure": "a calculated one from the Alexandria database"}, "values": {"filled_shells": {"Cu 3d": {"electrons_per_atom": 9.2, "centre_eV": -3.55, "lower_mark_eV": -5.6, "upper_mark_eV": -1.7}, "Fe 3d": {"electrons_per_atom": 5.6, "centre_eV": -5.6, "lower_mark_eV": -7.6, "upper_mark_eV": -1.7}, "Sn 5s": {"electrons_per_atom": 0.6, "centre_eV": -8.45, "lower_mark_eV": -9.8, "upper_mark_eV": -3.7}, "Sn 5p": {"electrons_per_atom": 0.9, "centre_eV": -5.91, "lower_mark_eV": -8.7, "upper_mark_eV": -2.5}, "P 3p": {"electrons_per_atom": 1.0, "centre_eV": -5.12, "lower_mark_eV": -7.2, "upper_mark_eV": -2.4}, "O 2p": {"electrons_per_atom": 5.1, "centre_eV": -2.94, "lower_mark_eV": -7.0, "upper_mark_eV": -0.5}}, "shares_within_0.3_eV_of_the_valence_band_top_percent": {"O 2p": 92, "Fe 3d": 4, "Cu 3d": 2, "the rest": 2}, "shares_within_0.3_eV_of_the_conduction_band_bottom_percent": {"O 2p": 91, "Fe 3d": 3, "P 3p": 1, "Cu 3d": 1, "the rest": 4}, "shares_of_the_highest_filled_state_percent": {"O 2p": 97, "Fe 3d": 1, "the rest": 1}, "shares_of_the_lowest_empty_state_percent": {"O 2p": 90, "Fe 3d": 3, "P 3p": 2, "Cu 3d": 1, "the rest": 4}, "other_spins_edge_below_the_valence_band_top_eV": 0.01, "other_spins_edge_above_the_conduction_band_bottom_eV": 1.99, "top_and_bottom_have_opposite_spins": true}, "ground_state": {"method": "r²SCAN+U", "program": "our DFT code", "energy_above_hull_meV_per_atom": 58, "magnetic_order": "ferrimagnetic"}, "notes_on_the_results": {"notes": ["The remaining notes are on the crystal's structure and ground state.", "The crystal's relaxation moved far from the starting structure.", "The crystal's relaxation began in space group R3 with 36 atoms in the primitive cell, and didn't keep that symmetry.", "The electrons with a U may settle in several states, and this is the lowest that a search found in this cell."]}, "run_times": {"this_property": ["Our DFT code, r²SCAN+U single point with density of states (36 atoms, 80 k-points, 640-point k-mesh for the density of states, spin-polarised): 14 min on 16 vCPUs (AMD EPYC)."]}}